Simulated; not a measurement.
{"series": "H in the O vacancy → the vacancy + H on a nearby anion, in a cell of charge +1, at the vacancy that O228 leaves in a stack of amorphous HfO₂ on amorphous Al₂O₃, and in stacks made from the same glass, by the share of Zr among Hf and Zr", "what_changes": "the share of Zr among Hf and Zr, and with it the glass's own bonds and built-in field, as it rearranged when its cations were replaced. So a change between members is partly an accident of this small cell, and needn't have the sign of the mean over a film", "about": "These values are gathered from the members' own records, and the series may have further members that aren't given here. A pair of members is compared in the methods that have both. The methods disagree on it if two put it in opposite orders, each by more than any stated margin, and it's otherwise too close to tell if one is within that margin. Signs are counted likewise. A percentage is null where the mean size is within the margin. Agreement between methods doesn't show that they're right.", "quantities": [{"quantity": "the barrier from the start, in eV", "methods_and_checks": ["Plane-wave PAW DFT, with waves that fade out about a cutoff of 510 eV and end at 561, the one k-point (¼, ¼, ¼) and 0.01 eV of Gaussian smearing. A learned potential proposed each route, and r²SCAN and HSE06 each relaxed its ends and its elastic band, unless a member's note says otherwise. The other hybrids are single points on HSE06's path, and the other functionals on r²SCAN's. Each member has its own lowest route, so the partner atoms can differ, as well as what the series changes. A route has a start and an end. Each is this route's own local minimum, with the reactants or the products side by side, and their lowest form can lie well under it. Against 10 measured activation energies of H₂'s reaction with dangling bonds and of the H's loss, with zero-point terms, HSE06 was 0.35 eV off on average (16% of their size). That missed our marks, but beat predicting no change between like cases. The others' mean misses were: HISS 0.36 eV (17%), r²SCAN 0.39 eV (18%). At the Si and Ge of a channel, its barriers counted from H₂ in the gas were on average 0.33 eV too low (21%), and its energies to free an H atom 0.48 eV too high (18%). Some of the measured barriers count from H₂ dissolved in the oxide, which could move that first error by 0.1 eV (6%) either way. Those are all in Si, SiGe, SiC or SiO₂, and no other material's, passivant's or step's energy was checked."], "members": [{"member": "0%: a vacancy of O, with amorphous HfO₂", "HSE06": 3.33, "HISS": 3.67, "r²SCAN": 3.41}, {"member": "100%: a vacancy of O, with amorphous ZrO₂", "note": "In r²SCAN another route's start, with the reactants placed otherwise, lies 0.16 eV under this one's, so the barrier from there is that much higher. In r²SCAN another route's end, with the products placed otherwise, lies 0.39 eV under this one's, so the barrier from there is that much higher.", "HSE06": 2.13, "HISS": 2.4, "r²SCAN": 2.2}], "agreement": {"margin": 0.05, "all methods": {"on_each_member's_sign": {"agree": 2, "disagree": 0}, "on_each_pair's_order": {"agree": 1, "disagree": 0}}, "HISS against HSE06": {"on_each_member's_sign": {"agree": 2, "disagree": 0}, "on_each_pair's_order": {"agree": 1, "disagree": 0}, "mean_difference": 0.305, "mean_absolute_difference_as_percent_of_the_mean_size": 11.2, "mean_absolute_difference_in_changes_between_members_as_percent_of_their_mean_size": 5.8}, "r²SCAN against HSE06": {"on_each_member's_sign": {"agree": 2, "disagree": 0}, "on_each_pair's_order": {"agree": 1, "disagree": 0}, "mean_difference": 0.075, "mean_absolute_difference_as_percent_of_the_mean_size": 2.7, "mean_absolute_difference_in_changes_between_members_as_percent_of_their_mean_size": 0.8}}}, {"quantity": "the reverse barrier, in eV", "methods_and_checks": ["Plane-wave PAW DFT, with waves that fade out about a cutoff of 510 eV and end at 561, the one k-point (¼, ¼, ¼) and 0.01 eV of Gaussian smearing. A learned potential proposed each route, and r²SCAN and HSE06 each relaxed its ends and its elastic band, unless a member's note says otherwise. The other hybrids are single points on HSE06's path, and the other functionals on r²SCAN's. Each member has its own lowest route, so the partner atoms can differ, as well as what the series changes. A route has a start and an end. Each is this route's own local minimum, with the reactants or the products side by side, and their lowest form can lie well under it. Against 10 measured activation energies of H₂'s reaction with dangling bonds and of the H's loss, with zero-point terms, HSE06 was 0.35 eV off on average (16% of their size). That missed our marks, but beat predicting no change between like cases. The others' mean misses were: HISS 0.36 eV (17%), r²SCAN 0.39 eV (18%). At the Si and Ge of a channel, its barriers counted from H₂ in the gas were on average 0.33 eV too low (21%), and its energies to free an H atom 0.48 eV too high (18%). Some of the measured barriers count from H₂ dissolved in the oxide, which could move that first error by 0.1 eV (6%) either way. Those are all in Si, SiGe, SiC or SiO₂, and no other material's, passivant's or step's energy was checked."], "members": [{"member": "0%: a vacancy of O, with amorphous HfO₂", "HSE06": 1.11, "HISS": 1.19, "r²SCAN": 0.95}, {"member": "100%: a vacancy of O, with amorphous ZrO₂", "note": "In r²SCAN another route's start, with the reactants placed otherwise, lies 0.16 eV under this one's, so the barrier from there is that much higher. In r²SCAN another route's end, with the products placed otherwise, lies 0.39 eV under this one's, so the barrier from there is that much higher.", "HSE06": 1.23, "HISS": 1.32, "r²SCAN": 1.07}], "agreement": {"margin": 0.05, "all methods": {"on_each_member's_sign": {"agree": 2, "disagree": 0}, "on_each_pair's_order": {"agree": 1, "disagree": 0}}, "HISS against HSE06": {"on_each_member's_sign": {"agree": 2, "disagree": 0}, "on_each_pair's_order": {"agree": 1, "disagree": 0}, "mean_difference": 0.085, "mean_absolute_difference_as_percent_of_the_mean_size": 7.3, "mean_absolute_difference_in_changes_between_members_as_percent_of_their_mean_size": 8.3}, "r²SCAN against HSE06": {"on_each_member's_sign": {"agree": 2, "disagree": 0}, "on_each_pair's_order": {"agree": 1, "disagree": 0}, "mean_difference": -0.16, "mean_absolute_difference_as_percent_of_the_mean_size": 13.7, "mean_absolute_difference_in_changes_between_members_as_percent_of_their_mean_size": 0.0}}}, {"quantity": "the reaction energy, in eV", "methods_and_checks": ["Plane-wave PAW DFT, with waves that fade out about a cutoff of 510 eV and end at 561, the one k-point (¼, ¼, ¼) and 0.01 eV of Gaussian smearing. A learned potential proposed each route, and r²SCAN and HSE06 each relaxed its ends and its elastic band, unless a member's note says otherwise. The other hybrids are single points on HSE06's path, and the other functionals on r²SCAN's. Each member has its own lowest route, so the partner atoms can differ, as well as what the series changes. A route has a start and an end. Each is this route's own local minimum, with the reactants or the products side by side, and their lowest form can lie well under it. Against 10 measured activation energies of H₂'s reaction with dangling bonds and of the H's loss, with zero-point terms, HSE06 was 0.35 eV off on average (16% of their size). That missed our marks, but beat predicting no change between like cases. The others' mean misses were: HISS 0.36 eV (17%), r²SCAN 0.39 eV (18%). At the Si and Ge of a channel, its barriers counted from H₂ in the gas were on average 0.33 eV too low (21%), and its energies to free an H atom 0.48 eV too high (18%). Some of the measured barriers count from H₂ dissolved in the oxide, which could move that first error by 0.1 eV (6%) either way. Those are all in Si, SiGe, SiC or SiO₂, and no other material's, passivant's or step's energy was checked."], "members": [{"member": "0%: a vacancy of O, with amorphous HfO₂", "HSE06": 2.23, "HISS": 2.48, "r²SCAN": 2.46}, {"member": "100%: a vacancy of O, with amorphous ZrO₂", "note": "In r²SCAN another route's start, with the reactants placed otherwise, lies 0.16 eV under this one's, so the barrier from there is that much higher. In r²SCAN another route's end, with the products placed otherwise, lies 0.39 eV under this one's, so the barrier from there is that much higher.", "HSE06": 0.9, "HISS": 1.08, "r²SCAN": 1.12}], "agreement": {"margin": 0.05, "all methods": {"on_each_member's_sign": {"agree": 2, "disagree": 0}, "on_each_pair's_order": {"agree": 1, "disagree": 0}}, "HISS against HSE06": {"on_each_member's_sign": {"agree": 2, "disagree": 0}, "on_each_pair's_order": {"agree": 1, "disagree": 0}, "mean_difference": 0.215, "mean_absolute_difference_as_percent_of_the_mean_size": 13.7, "mean_absolute_difference_in_changes_between_members_as_percent_of_their_mean_size": 5.3}, "r²SCAN against HSE06": {"on_each_member's_sign": {"agree": 2, "disagree": 0}, "on_each_pair's_order": {"agree": 1, "disagree": 0}, "mean_difference": 0.225, "mean_absolute_difference_as_percent_of_the_mean_size": 14.4, "mean_absolute_difference_in_changes_between_members_as_percent_of_their_mean_size": 0.8}}}]}